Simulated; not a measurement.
{"step": "Rh(CH2CHCH2)2(CH2CHCH)* → Rh(CH2CHCH2)2* + CH2CHCH*", "face": "MnP-type RhSi(011)", "about": "Part of a network of reactions for the thermal atomic layer deposition of RhSi on itself. The slab was cut from the crystal at rev-vdW-DF2's lattice (a = 5.570, b = 3.107, c = 6.393 Å), and is 7.0 Å thick, with its lowest 50% of atoms held and Si outermost. In rev-vdW-DF2 it had the lowest surface energy of 38 endings of 9 low-index faces that aren't polar, each in its smallest cell, at chemical potentials midway between those of the film's equilibria with its two neighbouring solids. In rev-vdW-DF2's tests of this slab with Cl, CO and an adatom, a finer k-mesh than the energies' moved an energy of adsorption by up to 0.02 eV (1.2%), and more held layers by 0.05 eV (3.8%), where the percentages are of those energies' mean size. The film is taken to be this form of the crystal, though it may grow in another, or be amorphous.", "method": "Plane-wave PAW DFT in our DFT code. rev-vdW-DF2 made the structures and vibrations, from starts that learned potentials proposed, and r²SCAN+rVV10, optB88-vdW and RPBE are single points on those structures. optB88-vdW is close kin to rev-vdW-DF2, so their agreement shows little, and RPBE has no dispersion, so it binds large fragments too weakly. A star marks what is adsorbed. Each fragment is alone in its cell on a clean face, where a film that grows is crowded and rough. Energies are electronic, with no zero-point energy unless they say so. The slab is Rh48Si48, with its lowest 48 atoms held, in a cell of 1.58 nm² by 25 Å, with a dipole correction. Its k-mesh is 2×2 shifted for structures and 2×2 shifted for energies, which are extrapolated from a Gaussian smearing of 0.2 eV. Each energy had a search for lower electronic states. rev-vdW-DF2's also tested for a magnet, and the other methods have spin only where it found one. Wavenumbers are with the slab held still, so by the reduced mass the stretch of a bond to one of its atoms is too low, by up to about half where that atom is much the lighter. Reactants and products are each at their lowest found, and apart, from runs that aren't among those timed here. Atoms count as bonded within 1.22 times the sum of their covalent radii plus 0.1 Å, and hollows of different stacking aren't told apart.", "search": "The learned potential PET-MAD began 32 scans, and refined the lowest, which it also tried at 24 other places. Another learned potential climbed from 32 copies of the lowest tops. DFT tried 4 of the lowest paths, and a lower one may exist. Moves between sites and conformers are taken to be faster than the step. One calculator jumped between all these structures, which is the likely cause of any warning on its trajectory's energy.", "known_errors": ["Against 15 barriers of small molecules on Ru, Rh, Ir and NiAl, derived from measurements (three are those of functionals that match molecular beams, one of them RPBE), the mean absolute error was 0.41 eV (46% of the mean size) in rev-vdW-DF2, 0.50 (55%) in r²SCAN+rVV10, 0.35 (39%) in optB88-vdW and 0.16 (18%) in RPBE. On average rev-vdW-DF2 put the 7 from the gas 0.56 eV (77%) too low, the 5 splittings on the surface 0.29 eV (31%) too low and the 3 recombinations 0.28 eV (22%) too high. In rev-vdW-DF2, 29 differences between them of over 0.2 eV (0.87 on average) were 58% off, and 86% had the right sign. So rev-vdW-DF2 missed our pass mark (0.2 eV and 25%, with differences under 50% off and 85% right in sign). RPBE met it. Trends between faces are barely tested. No measured case had a halogen, a precursor or a large ligand, or was on Mo or a silicide.", "In all 26 whole reactions that were checked against tabulated enthalpies (of metal halides, carbonyls and RuO₄), all four methods put the way from the gaseous precursor to the film too far uphill, by a mean 1.6 to 1.9 eV a molecule (47% to 57% of the mean size). Their spread doesn't show this error, and how it's shared among the steps is unknown.", "A random 162 steps were searched again on PET-MAD alone, about three times as hard and from another seed. In rev-vdW-DF2 its top was over 0.1 eV lower (about 14% of a typical barrier) in 24, and that much higher in 11. Only 10 of the lower ones were converged saddles that lead to the products, and those were at most 0.5 eV lower.", "As a test of the program alone, VASP made r²SCAN+rVV10 single points on the same structures for 1099 steps of smaller fragments without spin. Its barriers differed from our DFT code's by a mean 0.004 eV (0.6% of their mean size), and by at most 0.03."], "outcome": "The top is a saddle that was converged on DFT's forces, with a negative curvature along its mode. DFT relaxations from its two sides gave the structures before and after it. Those could stop at 0.05 eV/Å, so either may be a shelf and no true minimum.", "top_above_the_reactants_eV": {"rev-vdW-DF2": 0.73, "r²SCAN+rVV10": 0.72, "optB88-vdW": 0.68, "RPBE": 0.43, "range": "0.30 eV, 47% of their mean size (0.05 eV without RPBE)"}, "reaction_energy_eV": {"rev-vdW-DF2": -0.74, "r²SCAN+rVV10": -0.81, "optB88-vdW": -0.73, "RPBE": -1.0, "range": "0.27 eV, 33% of their mean size (0.08 eV without RPBE)", "signs": "agree"}, "rates": {"about": "By transition-state theory, at kT/h over the highest in free energy of the top and the two sides, with no tunnelling, diffusion or count of equivalent paths. Where two fragments meet, a constant is per site, and is to be multiplied by both coverages. The adsorbate's atoms vibrate harmonically on a rigid slab, with imaginary modes and those under 50 cm⁻¹ raised to that, which understates the entropy of what is loosely bound.", "°C": [200, 300, 400], "forward": {"rev-vdW-DF2_zero_point_change_to_the_top_eV": 0.01, "rev-vdW-DF2_prefactor_over_the_top_at_300_°C_per_s": "2.3e+13", "log10_rate_constant_per_s": {"rev-vdW-DF2": [5.5, 6.9, 7.9], "r²SCAN+rVV10": [5.6, 7.0, 8.0], "optB88-vdW": [6.0, 7.3, 8.3], "RPBE": [8.7, 9.5, 10.1], "range": [3.2, 2.6, 2.2], "range_without_RPBE": [0.5, 0.4, 0.4]}}, "backward": {"rev-vdW-DF2_zero_point_change_to_the_top_eV": -0.03, "rev-vdW-DF2_prefactor_over_the_top_at_300_°C_per_s": "7.5e+12", "log10_rate_constant_per_s": {"rev-vdW-DF2": [-2.5, 0.2, 2.1], "r²SCAN+rVV10": [-3.1, -0.3, 1.7], "optB88-vdW": [-1.8, 0.8, 2.6], "RPBE": [-2.0, 0.6, 2.4], "range": [1.3, 1.1, 0.9], "range_without_RPBE": [1.3, 1.1, 0.9]}}}, "in_rev-vdW-DF2": {"apart": {"Rh(CH2CHCH2)2(CH2CHCH)*": "Rh to 2 Rh and 1 Si; C to 1 Si (×4); C to 1 Rh", "Rh(CH2CHCH2)2*": "Rh to 4 Rh and 2 Si; C to 1 Si (×2)", "CH2CHCH*": "C to 1 Rh and 1 Si; C to 1 Si"}, "along_the_path": {"before": {"eV_against_the_top_on_the_structures_mesh": -0.15, "parting_Rh1–C18_Å": 2.25, "bonded": "Rh to 1 Si; C to 1 Si (×2); C to 1 Rh and 1 Si; C to 1 Rh"}, "top": {"eV_against_the_top_on_the_structures_mesh": 0.0, "parting_Rh1–C18_Å": 3.07, "bonded": "Rh to 1 Si; C to 1 Si (×2); C to 1 Rh and 1 Si; C to 1 Rh"}, "after": {"eV_against_the_top_on_the_structures_mesh": -0.03, "parting_Rh1–C18_Å": 3.41, "bonded": "Rh to 2 Rh and 1 Si; C to 1 Si (×2); C to 1 Rh and 1 Si; C to 1 Rh"}}, "at_the_top": {"bonds_to_the_slab_Å": {"Rh1–Si(s)": [2.39], "C2–Si(s)": [1.92], "C18–Si(s)": [1.91], "C18–Rh(s)": [2.25], "C20–Rh(s)": [2.35], "C22–Si(s)": [1.91]}, "own_bonds_Å": {"Rh1–C5": 2.24, "C2–C5": 1.5, "Rh1–C7": 2.12, "C5–C7": 1.41, "Rh1–C10": 2.27, "Rh1–C13": 2.14, "C10–C13": 1.41, "Rh1–C15": 2.12, "C13–C15": 1.43, "C18–C20": 1.41, "C20–C22": 1.51}, "bader_charge_e": -1.93, "bader_charges_e": {"Rh1": 0.17, "C2": -0.61, "C5": -0.09, "C7": -0.09, "C10": -0.14, "C13": -0.06, "C15": -0.09, "C18": -0.71, "C20": -0.07, "C22": -0.61}, "work_function_eV": {"clean": 4.84, "with_it": 4.26}, "d_band_centre_of_the_bonded_atoms_when_clean_eV": -2.06, "largest_move_of_a_slab_atom_Å": 0.31, "wavenumbers_cm-1": "29 52 82 93 107 133 151 168 186 232 251 264 285 316 358 365 392 409 442 465 517 537 562 582 681 687 691 733 755 790 857 870 891 892 907 920 929 933 948 994 1004 1046 1060 1095 1150 1161 1163 1207 1226 1263 1358 1363 1374 1378 1387 1441 1460 1470 2892 2942 2966 2966 2968 2984 2997 3007 3009 3035 3055 3075 3081 3105", "structure_Å": "Rh1 0.00 0.00 2.18; C2 -2.30 -2.13 2.18; H3 -1.54 -2.80 2.60; H4 -3.29 -2.49 2.50; C5 -2.09 -0.69 2.58; H6 -2.82 0.00 2.15; C7 -1.41 -0.25 3.74; H8 -1.63 0.75 4.13; H9 -1.06 -0.97 4.48; C10 2.24 0.34 2.38; H11 2.65 1.32 2.59; H12 2.68 -0.16 1.52; C13 1.69 -0.45 3.41; H14 1.61 -0.09 4.44; C15 1.05 -1.65 2.98; H16 1.45 -2.19 2.12; H17 0.52 -2.28 3.71; C18 -1.37 2.62 1.33; H19 -2.45 2.78 1.49; C20 -0.54 3.71 1.65; H21 -1.06 4.64 1.93; C22 0.92 3.68 2.01; H23 1.18 2.75 2.54; H24 1.21 4.56 2.61; Si(s) -1.00 1.07 0.29; Si(s) -2.31 -2.23 0.27; Rh(s) -0.76 3.43 -0.67; Si(s) 1.57 3.76 0.22"}}, "doubts": ["Some of these results are doubtful; see the notes after them."], "notes_on_the_results": {"doubts": ["On a rigid slab the saddle has no imaginary mode, so its lowest one is left out of the rates."]}, "run_times": ["a search for a fragment's poses with the learned potential PET-MAD (120 atoms): 1,370 s on 16 vCPUs (AMD EPYC).", "a search for a step's saddles with the learned potential PET-MAD (120 atoms): 2,070 s on 16 vCPUs (AMD EPYC).", "rev-vdW-DF2 search for a saddle and its ends in our DFT code, with the learned potential PET-MAD choosing the steps, 2 runs (120 atoms): 990 to 1,342 s each on 16 vCPUs (AMD EPYC).", "rev-vdW-DF2 relaxation of a slab in our DFT code (96 atoms): 34 s on 16 vCPUs (AMD EPYC).", "rev-vdW-DF2 single point on a slab in our DFT code, with a search for lower electronic states, 3 runs (96 to 120 atoms): 30 to 260 s each on 16 vCPUs (AMD EPYC).", "r²SCAN+rVV10 single point on a slab in our DFT code, with a search for lower electronic states, 2 runs (96 to 120 atoms): 138 to 471 s each on 16 vCPUs (AMD EPYC, Intel Xeon).", "optB88-vdW single point on a slab in our DFT code, with a search for lower electronic states, 2 runs (96 to 120 atoms): 26 to 47 s each on 16 vCPUs (AMD EPYC).", "RPBE single point on a slab in our DFT code, with a search for lower electronic states, 2 runs (96 to 120 atoms): 19 to 92 s each on 16 vCPUs (AMD EPYC, Intel Xeon).", "searches for saddles and their ends with a learned potential, and not DFT (120 atoms): 20 s on one shared H100.", "rev-vdW-DF2 force constants of an adsorbate by finite differences in our DFT code, 4 runs (120 atoms): 626 to 3,399 s each on 16 vCPUs (AMD EPYC, Intel Xeon)."]}